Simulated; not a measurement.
{"formula": "Mg2AsPO7", "space_group": "Cm", "property": "lattice thermal conductivity", "of": {"temperature_K": 300}, "method": {"name": "harmonic phonons by finite displacements in r²SCAN", "program": "Our DFT code for the forces and phonopy 4.13 for the interpolation, with our own scripts for the force constants and sums", "known_error": "In our tests of r²SCAN, 11 of 136 crystals with a measured structure had an imaginary mode, and in 7 crystals whose lowest mode was at 20i to 73i cm⁻¹, VASP's lay within 9 cm⁻¹ of it."}, "notes": ["Wavevectors q are in the reciprocal axes of the conventional cell.", "The remaining notes are on the crystal's structure and ground state.", "The gap in r²SCAN is typically 20 to 30% too narrow, by our tests."], "values": {"conductivity_W_per_m_K": null}, "structure": {"cell": {"a": 6.47, "b": 8.403, "c": 4.658, "beta": 103.44}, "sites": [["Mg", "4b", 0, 0.1895, 0], ["As", "2a", 0.2641, 0, 0.6014], ["P", "2a", 0.7204, 0, 0.4131], ["O", "2a", 0.1172, 0, 0.2572], ["O", "2a", 0.5204, 0, 0.5487], ["O", "2a", 0.8999, 0, 0.6963], ["O", "4b", 0.2201, 0.35, 0.2286], ["O", "4b", 0.2612, 0.1672, 0.7937]], "relaxed_in": "r²SCAN", "starting_structure": "a calculated one from the Open Quantum Materials Database"}, "ground_state": {"method": "r²SCAN", "program": "our DFT code", "energy_above_hull_meV_per_atom": 7, "magnetic_order": "none"}, "notes_on_the_results": {"notes": ["No conductivity was calculated, since the Boltzmann equation needs every phonon to be real.", "There are imaginary modes at 2 of the 6 wavevectors that were calculated. The lowest calculated mode is 32i cm⁻¹ at q = (1/2, 1/2, 1/2). It has 76% of its kinetic energy on O and 12% on As. O moves furthest. So the crystal would distort at 0 K, unless zero-point motion prevents it. Heat can make such a structure stable, which harmonic phonons can't show. The interpolation between the waves goes down to 51i cm⁻¹, which may be its own error."]}, "run_times": {"this_property": ["Our DFT code, r²SCAN single point, 162 runs: from 11 s (11 atoms, 96 k-points) to 27 s (22 atoms, 48 k-points) on 4 vCPUs (AMD EPYC), summing to 52 min.", "Our DFT code, r²SCAN DFPT permittivity and Born charges with their ground state (11 atoms, 80 k-points, further k-points of its own for the field's response): 12 s on 16 vCPUs (AMD EPYC).", "phonopy, phonon spectrum and thermal properties from given force constants (11 atoms): 4 s on 4 vCPUs (AMD EPYC).", "phonopy, phonon density of states from given force constants (11 atoms): 2 s on 4 vCPUs (AMD EPYC).", "Together these used 3.5 vCPU-hours."]}}